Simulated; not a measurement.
{"formula": "Mn3Cr5O16", "space_group": "Cm", "property": "plasma frequency and Fermi velocity", "method": {"name": "r²SCAN+U (U = 1.7 eV on Mn and 1 eV on Cr)", "program": "The DFT code and BoltzTraP2 26.3.1", "known_error": "In our tests on 28 metals, its plasma frequencies missed the measured ones by 13% in the median and were mostly too high, most of all in the magnets Fe and FeSn, at 1.7 and 2.6 times the measured."}, "notes": ["BoltzTraP2 interpolated the bands from 617 irreducible k-points. The sums over the Fermi surface are at 300 K, without spin–orbit coupling. The plasma frequency is Drude's, unscreened. All electrons are taken to have one mean free path λ, which isn't calculated. Correlations that make electrons heavier are left out.", "These figures depend on the U, and this method can leave a real Mott insulator metallic.", "These are the figures of the magnetic order that is given, and can change much with that order.", "The remaining notes are on the crystal's structure and ground state.", "r²SCAN+U can choose the wrong magnetic order, or give one to a crystal that really has none."], "caution": "The crystal's structure or ground state is in some doubt; see the notes after the results.", "structure": {"cell": {"a": 9.911, "b": 5.704, "c": 8.719, "beta": 90.33}, "sites": [["Mn", "2a", 0, 0, 0], ["Mn", "4b", 0.0867, 0.2535, 0.4974], ["Cr", "2a", 0.336, 0, 0.4886], ["Cr", "2a", 0.5052, 0, 0.7719], ["Cr", "2a", 0.8407, 0, 0.2739], ["Cr", "4b", 0.2522, 0.2473, 0.9918], ["O", "2a", 0.0022, 0, 0.3868], ["O", "2a", 0.1685, 0, 0.1039], ["O", "2a", 0.1688, 0, 0.6025], ["O", "2a", 0.3439, 0, 0.8924], ["O", "2a", 0.5095, 0, 0.3834], ["O", "2a", 0.6518, 0, 0.6236], ["O", "2a", 0.7006, 0, 0.1232], ["O", "2a", 0.84, 0, 0.884], ["O", "4b", 0.0886, 0.2548, 0.8895], ["O", "4b", 0.2579, 0.2517, 0.3886], ["O", "4b", 0.411, 0.2829, 0.125], ["O", "4b", 0.4338, 0.215, 0.6225]], "relaxed_in": "r²SCAN+U (U = 1.7 eV on Mn and 1 eV on Cr)", "starting_structure": "a calculated one from the Materials Project"}, "values": {"plasma_frequency_eV": 0.77, "rms_fermi_velocity_1e5_m_per_s": 0.89, "resistivity_times_mean_free_path_1e-16_ohm_m2": 87.2, "lowest_plasma_frequency_eV": 0.36, "highest_plasma_frequency_eV": 1.01, "resistivity_times_mean_free_path_along_best_axis_1e-16_ohm_m2": 60.9, "resistivity_times_mean_free_path_along_worst_axis_1e-16_ohm_m2": 245, "spin_polarisation_of_current_percent": 100}, "ground_state": {"method": "r²SCAN+U", "program": "dft", "energy_above_hull_meV_per_atom": 102, "magnetic_order": "ferromagnetic"}, "notes_on_the_results": {"notes": ["The plasma frequency is 1.01 eV along a, 0.80 along b and 0.36 along c, with a root mean square of 0.77.", "The resistivity times λ is 60.9 × 10⁻¹⁶ Ω m² at 2° from the normal to the bc plane, 71.9 along b and 245 at 2° from c, with a harmonic mean of 87.2.", "The mean plasma frequency is 0.77 eV for the majority spin and 0.00 eV for the minority spin, which add in squares. In these sums the two spins have 0.30 and 0.00 states per eV and atom. With one relaxation time, the current's spin polarisation is 100%, in favour of the majority spin.", "The remaining notes are on the crystal's structure and ground state.", "The crystal comes out as a metal with its U, which suits insulators: a U favours moments, and an order of charges or orbitals that would open a gap can be missed."]}, "run_times": {"this_property": ["r²SCAN+U single point with band energies, 6 runs (24 atoms, 384 k-points, spin-polarised): from 99 s (bands at 93 k-points) to 3.0 min (bands at 309 k-points) on 16 vCPUs (AMD EPYC), summing to 15 min.", "BoltzTraP2, band interpolation and Boltzmann transport, 3 runs (24 atoms, 9 bands): from 3 s (93 irreducible k-points) to 5 s (617 irreducible k-points) on 4 vCPUs (AMD EPYC), summing to 12 s.", "Together these used 4.0 vCPU-hours."]}}